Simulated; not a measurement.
{"formula": "CsK2PtO2", "space_group": "Pnnm", "property": "orbital make-up of the electronic states", "method": {"name": "r²SCAN+rVV10, with Löwdin's projections of the states", "program": "our DFT code", "known_error": "In our tests on 61 crystals, our DFT code and VASP agreed within 0.05 eV on a centre and 1 point on a share nine times in ten, but another choice of orbitals often changes a share by 10 to 60% of itself, and typically moves a centre by 0.1 eV, or by 0.3 for an early metal's d and 0.7 for a metal's p."}, "notes": ["Our DFT code projects the states on free atoms' orbitals, made orthogonal by Löwdin's method, and our own script averages over energy, so counts and shares are approximate.", "A shell's centre is the mean energy of the middle 80% of its filled states, over all its element's atoms, and its marks are the means around their 10% and 90% points. Its count includes its share of the bonds, so a formally empty shell has one too.", "What a shell has below the lowest energy that is counted, as in the 2s bands of N, O and F, is left out, so its count can be short.", "Energies are from the valence-band top, and states are counted down to −12 eV, or −17 for Cs 5p and K 3p. A shell may have gaps between its marks, so its centre is a mean and needn't be a level. Weight in a distant band can pull a mark far out, and the centre too.", "The shares of the highest filled and the lowest empty state are means over any states that are degenerate with them. Those within 0.3 eV can differ, since a flatter band nearby can outweigh that state.", "The rest of the states lies in shells that aren't named, such as most elements' outer s, or in no orbital, as between the atoms. Most metals' empty p shells aren't projected on, so their neighbours' counts and shares take in part of that weight.", "The empty d shell of Cs isn't projected on, so the other atoms' shares take in part of that weight.", "These states are calculated without spin–orbit coupling, which would split Cs 5p and Pt 5d.", "The remaining notes are on the crystal's structure and ground state.", "Without a U, the gap in r²SCAN+rVV10 of a compound with moments on an open d shell can be several times too narrow.", "The magnetic orders were compared without spin–orbit coupling, which is strong on Pt, and can change which is lowest.", "r²SCAN+rVV10 can choose the wrong magnetic order, or give one to a crystal that really has none."], "caution": "The crystal's structure or ground state is in some doubt; see the notes after the results.", "structure": {"cell": {"a": 6, "b": 10.137, "c": 4.652}, "sites": [["Cs", "2a", 0, 0, 0], ["K", "4g", 0.4215, 0.2264, 0], ["Pt", "2c", 0, 0.5, 0], ["O", "4g", 0.2264, 0.636, 0]], "relaxed_in": "r²SCAN+rVV10", "starting_structure": "a calculated one from the Open Quantum Materials Database"}, "values": {"filled_shells": {"Cs 5p": {"electrons_per_atom": 5.9, "centre_eV": -9.79, "lower_mark_eV": -10.0, "upper_mark_eV": -9.6}, "K 3p": {"electrons_per_atom": 5.9, "centre_eV": -14.39, "lower_mark_eV": -14.6, "upper_mark_eV": -14.2}, "Pt 5d": {"electrons_per_atom": 8.6, "centre_eV": -2.7, "lower_mark_eV": -5.1, "upper_mark_eV": -0.6}, "O 2p": {"electrons_per_atom": 5.1, "centre_eV": -3.34, "lower_mark_eV": -5.5, "upper_mark_eV": -1.0}}, "shares_within_0.3_eV_of_the_valence_band_top_percent": {"Pt 5d": 50, "O 2p": 46, "the rest": 5}, "shares_within_0.3_eV_of_the_conduction_band_bottom_percent": {"Pt 5d": 51, "O 2p": 43, "the rest": 6}, "shares_of_the_highest_filled_state_percent": {"Pt 5d": 49, "O 2p": 48, "the rest": 3}, "shares_of_the_lowest_empty_state_percent": {"Pt 5d": 54, "O 2p": 37, "the rest": 9}, "other_spins_edge_below_the_valence_band_top_eV": 0.26, "other_spins_edge_above_the_conduction_band_bottom_eV": 1.19, "top_and_bottom_have_opposite_spins": false}, "ground_state": {"method": "r²SCAN+rVV10", "program": "our DFT code", "energy_above_hull_meV_per_atom": 2, "magnetic_order": "ferromagnetic", "kind_of_order_is_decided_in_this_method": false}, "notes_on_the_results": {"notes": ["The highest energy at which Cs 5p holds most of the states is −9.52 eV, and the next band begins 3.60 eV above that. The highest energy at which K 3p holds most of the states is −14.12 eV, and the next band begins 4.10 eV above that.", "The remaining notes are on the crystal's structure and ground state.", "The magnetic order is undecided, since the lowest states are too close to rank with confidence."]}, "run_times": {"this_property": ["Our DFT code, r²SCAN+rVV10 single point with density of states (12 atoms, 105 k-points, 720-point k-mesh for the density of states, spin-polarised): 38 s on 16 vCPUs (AMD EPYC)."]}}